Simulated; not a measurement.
{"formula": "ScCoCuAl", "space_group": "F-43m", "property": "plasma frequency and Fermi velocity", "method": {"name": "r²SCAN", "program": "The DFT code and BoltzTraP2 26.3.1", "known_error": "In our tests on 28 metals, its plasma frequencies missed the measured ones by 13% in the median and were mostly too high, most of all in the magnets Fe and FeSn, at 1.7 and 2.6 times the measured."}, "notes": ["BoltzTraP2 interpolated the bands from 168 irreducible k-points. The sums over the Fermi surface are at 300 K, without spin–orbit coupling. The plasma frequency is Drude's, unscreened. All electrons are taken to have one mean free path λ, which isn't calculated. Correlations that make electrons heavier are left out.", "These are the figures of the magnetic order that is given, and can change much with that order.", "The remaining notes are on the crystal's structure and ground state.", "r²SCAN puts the magnetic metals Cr, Fe and Co too low in energy beside many of their compounds, so one that has been made can seem unstable, most of all where that element is among its competing phases.", "r²SCAN can give a metal moments that are too large, or that the real one lacks, and can choose the wrong order."], "structure": {"cell": {"a": 6.119}, "sites": [["Sc", "4a", 0, 0, 0], ["Co", "4c", 0.25, 0.25, 0.25], ["Cu", "4d", 0.75, 0.75, 0.75], ["Al", "4b", 0.5, 0.5, 0.5]], "relaxed_in": "r²SCAN", "starting_structure": "a calculated one from the Open Quantum Materials Database"}, "values": {"plasma_frequency_eV": 4.08, "rms_fermi_velocity_1e5_m_per_s": 4.5, "resistivity_times_mean_free_path_1e-16_ohm_m2": 14.3}, "ground_state": {"method": "r²SCAN", "program": "dft", "energy_above_hull_meV_per_atom": 29, "magnetic_order": "antiferromagnetic"}, "notes_on_the_results": {"notes": ["On their own k-mesh, these sums have 0.45 states per eV and atom at the Fermi level."]}, "run_times": {"this_property": ["r²SCAN single point with band energies, 3 runs (8 atoms, 2,048 k-points, spin-polarised): from 28 s (bands at 168 k-points) to 40 s (bands at 320 k-points) on 16 vCPUs (AMD EPYC), summing to 97 s.", "BoltzTraP2, band interpolation and Boltzmann transport, 2 runs (8 atoms, 10 bands): 6 s (75 irreducible k-points) and 6 s (168 irreducible k-points) on 4 vCPUs (AMD EPYC).", "Together these used 27 vCPU-minutes."]}}